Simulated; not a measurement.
{"formula": "LaS", "space_group": "P6_3/mmc", "property": "orbital make-up of the electronic states", "method": {"name": "r²SCAN+rVV10, with Löwdin's projections of the states", "program": "our DFT code", "known_error": "In our tests on 61 crystals, our DFT code and VASP agreed within 0.05 eV on a centre and 1 point on a share nine times in ten, but another choice of orbitals often changes a share by 10 to 60% of itself, and typically moves a centre by 0.1 eV, or by 0.3 for an early metal's d and 0.7 for a metal's p."}, "notes": ["Our DFT code projects the states on free atoms' orbitals, made orthogonal by Löwdin's method, and our own script averages over energy, so counts and shares are approximate.", "A shell's centre is the mean energy of the middle 80% of its filled states, over all its element's atoms, and its marks are the means around their 10% and 90% points. Its count includes its share of the bonds, so a formally empty shell has one too.", "Energies are from the Fermi level, and states are counted down to −12 eV, or −17 for La 5d and S 3p. A shell may have gaps between its marks, so its centre is a mean and needn't be a level. Weight in a distant band can pull a mark far out, and the centre too.", "Densities of states are of both spins, and are converged to about 5%, except beside narrow peaks and in dips. Those at the Fermi level are averaged over about 0.1 eV, so beside a steep edge they take in its tail.", "The rest of the states lies in shells that aren't named, such as most elements' outer s, or in no orbital, as between the atoms. Most metals' empty p shells aren't projected on, so their neighbours' counts and shares take in part of that weight.", "The d shell of La is wide enough to take in part of the neighbours' states, so its weight in the filled states and at the Fermi level can be too high.", "The f shell of La is empty in the free atom, so its count is mixed in from other states, and its weight in the filled states and at the Fermi level depends much on the projection."], "caution": "The crystal's structure or ground state is in some doubt; see the notes after the results.", "structure": {"cell": {"a": 4.067, "c": 7.147}, "sites": [["La", "2c", "1/3", "2/3", 0.25], ["S", "2a", 0, 0, 0]], "relaxed_in": "r²SCAN+rVV10", "starting_structure": "a calculated one from the Open Quantum Materials Database"}, "values": {"filled_shells": {"La 5d": {"electrons_per_atom": 2.1, "centre_eV": null, "lower_mark_eV": null, "upper_mark_eV": -0.6}, "La 4f": {"electrons_per_atom": 0.2, "centre_eV": -2.83, "lower_mark_eV": -5.0, "upper_mark_eV": -0.4}, "S 3p": {"electrons_per_atom": 4.5, "centre_eV": -4.59, "lower_mark_eV": -5.5, "upper_mark_eV": -3.8}}, "states_at_the_fermi_level_per_eV_per_atom": 0.2, "mean_states_per_eV_per_atom_in_ranges_from_the_fermi_level": {"−1.5 to 0 eV": 0.33, "−0.3 to 0 eV": 0.14, "0 to 0.3 eV": 0.44, "0 to 1.5 eV": 1.11}, "shares_at_the_fermi_level_percent": {"La 5d": 64, "La 4f": 18, "S 3p": 7, "the rest": 11}, "states_at_the_fermi_level_per_eV_per_atom_of_its_element": {"La 5d": 0.25, "La 4f": 0.072, "S 3p": 0.026}}, "ground_state": {"method": "r²SCAN+rVV10", "program": "our DFT code", "energy_above_hull_meV_per_atom": 65, "magnetic_order": "antiferromagnetic"}, "notes_on_the_results": {"notes": ["Part of La 5d lies far down, among the s bands, which pull its lower mark down to −9.6 eV, and can pull its centre too, which comes out at −3.40 eV, so neither is given as a value.", "Within 1.5 eV of the Fermi level the density of states, per eV and atom and averaged over about 0.1 eV, is highest (3.32) at the upper end of that range. Unaveraged, it is under 0.002, as in a gap or a very light band, from about −3.04 to −1.49 eV.", "The remaining notes are on the crystal's structure and ground state.", "The crystal lies 65 meV per atom above another structure of this formula, a measured one (COD 1539531) in space group Fm-3m.", "Only some starts reach its moments, and DFT often gives such a metal moments that the real one lacks, so this one's may not be real."]}, "run_times": {"this_property": ["Our DFT code, r²SCAN+rVV10 single point with density of states (4 atoms, 500 k-points, 3,249-point k-mesh for the density of states, spin-polarised): 31 s on 16 vCPUs (Intel Xeon)."]}}